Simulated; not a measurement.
{"material": "A free film of wurtzite (P6₃mc) ZnO with (0001) faces, 7 layers of cations thick, in a 2×2 cell, at its crystal's own lattice, with 2 × (OH⁻ added on the polarisation's positive face and H⁺ added on its negative one) in the cell, doped with 1 × (2 N for O and 1 O vacancy) in the cell", "series": ["A free film of wurtzite (P6₃mc) ZnO with (0001) faces, 7 layers of cations thick, in a 2×2 cell, at its crystal's own lattice, with 2 × (OH⁻ added on the polarisation's positive face and H⁺ added on its negative one) in the cell, doped with 1 × (a dopant's neutral group) in the cell. What changes is the dopant."], "method": "Plane-wave PAW DFT in VASP 6.6.1, with static nuclei and a 600 eV cutoff, on a neutral periodic film of Zn28O27H4N2 with 14 Å of vacuum and a dipole correction. It was cut from the crystal's r²SCAN+rVV10 structure (indexed on a cell of 3.231, 3.231 and 5.200 Å at 90.0°, 90.0° and 120.0°), with a face of 6.461 × 6.461 Å at 60.0°. Energies are on a 3×3 k-mesh. Levels are on a 3×3 one with Γ, which can miss a band's edge, and so are HSE06's energies, as differences from r²SCAN+rVV10's. One-shot HSE06 is HSE06's energy and levels on r²SCAN+rVV10's orbitals, without self-consistency. There is no vibrational energy, substrate or electrode. The cell has 28 cation sites, 4 in each layer, so the dopants aren't dilute. At each depth the learned potential PET-MAD, with an electrostatic term of ours, searched their sites and surroundings, from the undoped film's r²SCAN+rVV10 structure. The dopants stay in the named layers of cations, or for an anion beside them, and anything that only balances their charge may lie about a layer further. The middle is only 3 layers under a face's, so it isn't the bulk. The faces' water and hydroxyls start as in the undoped film. Their protons may move, and their O may be replaced or taken, but they weren't otherwise searched again. A vacancy is the undoped film's site that ends empty, so one at an adsorbed water's or hydroxyl's place means that this has filled the vacancy in the lattice. r²SCAN+rVV10 relaxed the lowest few, with every atom free and steps from PET-MAD, and the other functionals' values are single points on the lowest that keeps the phase, or failing that the lowest. For the solution energy the undoped film takes up 2 NH3 and gives off 3 H2O, with molecules as free ones at 0 K. By our own mark, a doped film keeps its phase if the bonds of the half of its cations that lie furthest from the dopants are, as vectors, within 0.16 Å of the undoped film's on average.", "known_errors": ["r²SCAN+rVV10's segregation energies, against 4 estimated from annealed surfaces (Y in ZrO2 and Al2O3, Ca in MgO and Mg in Al2O3): 143% off on average (our mark is 50%), and 3 are too large in size; 4 of 4 have the right sign. This missed our marks. Their trends across dopants, and the solution energies, are unchecked.", "The crystals' ionisation energies in HSE06, one-shot or self-consistent, against 9 from photoemission on oxides and GaN: 7% off on average (our mark is 10%), and 3 are too large in size; the changes between them are 71% off (mark 50%), and 24 of 27 go the right way. This missed our marks.", "A search with twice the effort, from another seed, found a lower form, by over 0.05 eV a cell, in 3 of 35 of the dopants' depths that keep their phase. The largest gain was 1.05 eV a cell, or 70% of their mean solution energy.", "With hydrogen on the faces, the levels depend on which of several nearly tied arrangements is lowest. In 33 of our first 94 watered films with several forms, those within 0.1 eV of each other differed by over 0.5 eV in the vacuum's step, and by up to 1.9 eV, or 30% of an ionisation energy.", "In PBEsol, Quantum ESPRESSO's energies for each area differ from VASP's by 1.1% on average, in 82 of our bare films.", "On average over the 27 of our bare ZnO films that had both, one-shot HSE06 differs from self-consistent HSE06 by 0.4% in the energy for each area, +0.32 eV (+5.0%) in the ionisation energy and +0.09 eV (+3.4%) in the gap.", "A dopant's own empty level may be further off. One-shot gaps are wider than self-consistent ones by 10% in TiO2, 32% in CeO2, and within 5% of them in our other compounds that had both.", "A doped film often has several nearly tied forms, and which is lowest can change the vacuum's step by 1 eV, or as much as its whole size."], "doubts": ["Some of these results are doubtful; see the notes after them."], "thickness_at_the_crystal's_density_nm": 1.82, "the_polarisation's_positive_face": "top", "segregation_energy_eV_per_N": {"about": "The film's energy with the dopants there, over that with them in its middle.", "in the top layer": {"r²SCAN+rVV10": -1.994, "r²SCAN": -1.951, "PBEsol": -1.791, "LDA": -1.946, "one-shot HSE06": -2.02, "methods_agree_on_the_sign": "yes"}, "in the bottom layer": {"r²SCAN+rVV10": -1.356, "r²SCAN": -1.328, "PBEsol": -1.17, "LDA": -1.288, "one-shot HSE06": -1.405, "methods_agree_on_the_sign": "yes"}}, "about_the_edges": "Against the vacuum beside each face. The film's own edges are its last filled and first empty levels, wherever in the film they lie.", "the_undoped_film's_own_edges_eV": {"r²SCAN+rVV10": {"top": {"ionisation_energy": 4.25, "electron_affinity": 3.02}, "bottom": {"ionisation_energy": 4.67, "electron_affinity": 3.44}, "gap": 1.23}, "one-shot HSE06": {"top": {"ionisation_energy": 5.31, "electron_affinity": 2.73}, "bottom": {"ionisation_energy": 5.73, "electron_affinity": 3.14}, "gap": 2.58}}, "about_the_sites": "Coordinations are Hoppe's effective ones, with their weighted bond lengths, and charges are Bader's. A vacancy's place is the undoped film's O site that is left over when the others are paired with the doped film's anions. Those often move so that two or more sites share the vacancy, and another of them, a few Å away, could then as well have been given.", "with_the_dopants": {"in the top layer": {"search": "PET-MAD relaxed 1223 starts, of which 0 left the phase, and r²SCAN+rVV10 relaxed 2. The others ended +0.27 eV from this one.", "r²SCAN+rVV10_change_in_the_bonds_far_from_them_A": 0.01, "that_change_in_each_layer_from_the_top_A": [0.77, 0.12, 0.04, 0.01, 0.01, 0.0, 0.0], "solution_energy_eV_per_N": {"r²SCAN+rVV10": 1.196, "r²SCAN": 1.163, "PBEsol": 0.894, "LDA": 1.02, "one-shot HSE06": 1.054, "methods_agree_on_the_sign": "yes"}, "change_from_the_undoped_film_in_the_top's_vacuum_over_the_bottom's_eV": {"r²SCAN+rVV10": 0.61, "r²SCAN": 0.61, "PBEsol": 0.48, "LDA": 0.5}, "the_film's_own_edges_eV": {"r²SCAN+rVV10": {"top": {"ionisation_energy": 4.21, "electron_affinity": 3.59}, "bottom": {"ionisation_energy": 4.02, "electron_affinity": 3.39}, "gap": 0.63}, "one-shot HSE06": {"top": {"ionisation_energy": 5.11, "electron_affinity": 3.31}, "bottom": {"ionisation_energy": 4.92, "electron_affinity": 3.12}, "gap": 1.8}}, "r²SCAN+rVV10_sites": [{"what": "N", "depth_under_the_top_layer_A": 0.22, "as": "1 N on 4 cations at 1.94 Å, -1.44 e"}, {"what": "N", "depth_under_the_top_layer_A": -1.66, "distances_to_those_before_A": [3.87], "as": "1 NH2 on 2 cations at 2.04 Å, -0.55 e"}, {"what": "O vacancy", "depth_under_the_top_layer_A": -1.39, "distances_to_those_before_A": [2.71, 2.66]}]}, "in the middle": {"search": "PET-MAD relaxed 796 starts, of which 0 left the phase, and r²SCAN+rVV10 relaxed 2. The others ended +0.23 eV from this one.", "r²SCAN+rVV10_change_in_the_bonds_far_from_them_A": 0.02, "that_change_in_each_layer_from_the_top_A": [0.01, 0.01, 0.03, 0.74, 0.33, 0.05, 0.03], "solution_energy_eV_per_N": {"r²SCAN+rVV10": 3.19, "r²SCAN": 3.114, "PBEsol": 2.685, "LDA": 2.965, "one-shot HSE06": 3.074, "methods_agree_on_the_sign": "yes"}, "change_from_the_undoped_film_in_the_top's_vacuum_over_the_bottom's_eV": {"r²SCAN+rVV10": 0.07, "r²SCAN": 0.07, "PBEsol": 0.06, "LDA": 0.06}, "r²SCAN+rVV10_sites": [{"what": "N", "depth_under_the_top_layer_A": 8.54, "as": "1 N on 4 cations at 1.92 Å, -1.41 e"}, {"what": "O vacancy", "depth_under_the_top_layer_A": 8.56, "distances_to_those_before_A": [3.18]}, {"what": "N", "depth_under_the_top_layer_A": 8.55, "distances_to_those_before_A": [3.18, 3.18], "as": "1 N on 4 cations at 1.92 Å, -1.41 e"}]}, "in the bottom layer": {"search": "PET-MAD relaxed 1194 starts, of which 0 left the phase, and r²SCAN+rVV10 relaxed 1.", "r²SCAN+rVV10_change_in_the_bonds_far_from_them_A": 0.0, "that_change_in_each_layer_from_the_top_A": [0.0, 0.0, 0.0, 0.01, 0.01, 0.03, 0.81], "solution_energy_eV_per_N": {"r²SCAN+rVV10": 1.834, "r²SCAN": 1.787, "PBEsol": 1.514, "LDA": 1.677, "one-shot HSE06": 1.669, "methods_agree_on_the_sign": "yes"}, "change_from_the_undoped_film_in_the_top's_vacuum_over_the_bottom's_eV": {"r²SCAN+rVV10": -0.4, "r²SCAN": -0.4, "PBEsol": -0.39, "LDA": -0.36}, "the_film's_own_edges_eV": {"r²SCAN+rVV10": {"top": {"ionisation_energy": 3.71, "electron_affinity": 3.25}, "bottom": {"ionisation_energy": 4.52, "electron_affinity": 4.07}, "gap": 0.46}, "one-shot HSE06": {"top": {"ionisation_energy": 4.62, "electron_affinity": 2.97}, "bottom": {"ionisation_energy": 5.43, "electron_affinity": 3.79}, "gap": 1.64}}, "r²SCAN+rVV10_sites": [{"what": "O vacancy", "depth_under_the_top_layer_A": 16.31}, {"what": "N", "depth_under_the_top_layer_A": 16.36, "distances_to_those_before_A": [3.23], "as": "1 NH on 3 cations at 1.91 Å, -0.99 e"}, {"what": "N", "depth_under_the_top_layer_A": 16.36, "distances_to_those_before_A": [3.21, 3.17], "as": "1 NH on 3 cations at 1.91 Å, -0.99 e"}]}}, "r²SCAN+rVV10_structure_with_the_dopants_in_the_top_layer": {"cell_A": [[6.461, 0.0, 0.0], [3.231, 5.596, 0.0], [0.0, 0.0, 33.5]], "fractional_positions": {"H": "0.7333 0.3896 0.7912; 0.4504 0.5312 0.7830; 0.3261 0.8480 0.2088; 0.8255 0.3488 0.2088", "N": "0.6111 0.4508 0.7688; 0.7890 0.8618 0.7126", "Zn": "0.6659 0.6535 0.7279; 0.6658 0.1933 0.7279; 0.1248 0.6938 0.7135; 0.1830 0.1647 0.7074; 0.8008 0.8557 0.6526; 0.3301 0.8325 0.6435; 0.3301 0.3496 0.6435; 0.8239 0.3443 0.6422; 0.1486 0.6820 0.5687; 0.1594 0.1765 0.5675; 0.6574 0.1755 0.5668; 0.6573 0.6799 0.5668; 0.3208 0.3473 0.4900; 0.3207 0.8451 0.4900; 0.8222 0.3454 0.4899; 0.8216 0.8459 0.4888; 0.1552 0.1798 0.4122; 0.6544 0.6796 0.4120; 0.6538 0.1798 0.4119; 0.1546 0.6789 0.4116; 0.8208 0.3446 0.3345; 0.3205 0.8450 0.3344; 0.8232 0.8470 0.3338; 0.3234 0.3467 0.3336; 0.6682 0.6907 0.2571; 0.1681 0.1907 0.2570; 0.1464 0.6690 0.2551; 0.6466 0.1689 0.2550", "O": "0.3297 0.3550 0.7037; 0.3298 0.8276 0.7037; 0.8490 0.3318 0.6996; 0.1400 0.6861 0.6275; 0.1680 0.1721 0.6264; 0.6595 0.1733 0.6251; 0.6594 0.6796 0.6251; 0.3212 0.3485 0.5487; 0.3212 0.8429 0.5487; 0.8252 0.3437 0.5485; 0.8221 0.8453 0.5471; 0.1558 0.1788 0.4708; 0.6539 0.6786 0.4706; 0.6538 0.1807 0.4705; 0.1553 0.6788 0.4701; 0.8218 0.3460 0.3930; 0.3212 0.8466 0.3929; 0.8207 0.8463 0.3926; 0.3212 0.3457 0.3924; 0.6542 0.6781 0.3149; 0.1541 0.1782 0.3148; 0.1560 0.6799 0.3147; 0.6564 0.1797 0.3146; 0.3242 0.8466 0.2376; 0.8240 0.3468 0.2376; 0.3254 0.3479 0.2370; 0.8252 0.8477 0.2370"}}, "notes_on_the_results": {"doubts": ["The gap of the film with the dopants in the middle is closed in r²SCAN+rVV10, so electrons may have moved between its faces or into empty states. Its k-mesh is then too coarse, so its energies and the vacuum's step are unsure, and no band edge is given."]}, "run_times": ["a crystal's r²SCAN+rVV10 relaxation in VASP, with steps from PET-MAD (4 atoms): 283 s on 8 vCPUs (AMD EPYC).", "a search of the faces with the learned potential PET-MAD, 4 runs (14 to 62 atoms): 244 to 368 s each on 16 vCPUs (AMD EPYC).", "a film's r²SCAN+rVV10 relaxation in VASP, with steps from PET-MAD, 10 runs (61 to 62 atoms): 1,213 to 3,792 s each on 32 vCPUs (AMD EPYC, Intel Xeon).", "a search of the dopants' sites with the learned potential PET-MAD, 16 runs (61 atoms): 99 to 307 s each on 32 vCPUs (AMD EPYC, Intel Xeon).", "a film's single points in VASP, in r²SCAN+rVV10, r²SCAN, PBEsol and the LDA, with Bader's charges by critic2, 4 runs (61 to 62 atoms): 1,986 to 3,889 s each on 32 vCPUs (AMD EPYC, Intel Xeon).", "a film's r²SCAN+rVV10 single point in VASP, as a triplet, 3 runs (61 atoms): 2,090 to 2,799 s each on 32 vCPUs (AMD EPYC).", "a film's one-shot HSE06 single point in VASP, after one in r²SCAN+rVV10, 4 runs (61 to 62 atoms): 1,696 to 4,775 s each on 32 vCPUs (AMD EPYC, Intel Xeon).", "a crystal's single points in VASP, in r²SCAN+rVV10, r²SCAN, PBEsol and the LDA, with Bader's charges by critic2 (16 atoms): 358 s on 16 vCPUs (Intel Xeon).", "a crystal's one-shot HSE06 single point in VASP, after one in r²SCAN+rVV10 (16 atoms): 521 s on 16 vCPUs (AMD EPYC).", "a molecule's r²SCAN+rVV10 relaxation in VASP, and its single points in the other functionals, 2 runs (3 to 4 atoms): 344 to 457 s each on 16 vCPUs (AMD EPYC, Intel Xeon)."]}